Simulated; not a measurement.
{"formula": "Y3Pd2Ga7", "space_group": "Cmmm", "property": "relaxed structure and formation energy", "method": {"name": "r²SCAN", "program": "dft", "known_error": "On alloys and other crystals with few anions or none in our tests, it missed measured formation enthalpies by 0.05 eV per atom and volumes by 1.5% on average. Its competing phases and elements may have used any of our builds. Put on one zero, their energies agreed within 0.13 meV per atom in nine of ten, but about one magnetic run in fifty ended in another state."}, "notes": ["A learned potential took the relaxation's first steps, and DFT finished it. No distortion of lower symmetry was looked for, except any that an order of spins or orbitals brings, so the crystal may be unstable against one.", "The hull is built from a list of measured and predicted phases of these elements, in the same method. Most of those were relaxed by a learned potential and then loosely by DFT, which in a few left the potential's cell as it was.", "In our tests the cohesive energies of 22 transition metals missed by 0.4 eV per atom on average, and a compound carries its elements' errors in proportion.", "The states at the Fermi level are averaged over about 0.1 eV.", "A label such as Y1 counts that element's sites, in the structure's order.", "The formation energy is relative to hcp Y (ferromagnetic in r²SCAN, unlike the real metal; the moments lower that metal by about 40 meV per Y atom), fcc Pd (ferromagnetic in r²SCAN, unlike the real metal; the moments lower that metal by about 10 meV per Pd atom) and α-Ga.", "Our list of phases has no other structure of this formula, so none was compared."], "structure": {"cell": {"a": 4.182, "b": 26.491, "c": 4.192}, "sites": [["Y", "2a", 0, 0, 0], ["Y", "4j", 0, 0.3174, 0.5], ["Pd", "4i", 0, 0.1319, 0], ["Ga", "2c", 0.5, 0, 0.5], ["Ga", "4i", 0, 0.2249, 0], ["Ga", "4i", 0, 0.4186, 0], ["Ga", "4j", 0, 0.0813, 0.5]], "relaxed_in": "r²SCAN", "before_relaxation": {"source": "a calculated one from the Alexandria database", "space_group": "Cmmm", "cell": {"a": 4.224, "b": 26.67, "c": 4.212}, "sites": [["Y", "2a", 0, 0, 0], ["Y", "4j", 0, 0.3181, 0.5], ["Pd", "4i", 0, 0.1322, 0], ["Ga", "2c", 0.5, 0, 0.5], ["Ga", "4i", 0, 0.2249, 0], ["Ga", "4i", 0, 0.4189, 0], ["Ga", "4j", 0, 0.0809, 0.5]]}}, "values": {"formation_energy_eV_per_atom": -0.741, "energy_above_hull_meV_per_atom": 48, "cohesive_energy_eV_per_atom": 4.11, "band_gap_eV": 0.0, "states_at_fermi_level_per_eV_per_atom": 0.4, "unenhanced_sommerfeld_coefficient_mJ_per_K2_per_mol_of_atoms": 0.94, "density_g_per_cm3": 6.92, "volume_Å3_per_atom": 19.35, "magnetic_order": "none", "dimensions_of_bonding": 3, "is_polar": false, "nearest_neighbours_Å": {"Pd–Ga": 2.47, "Y–Ga": 2.96}, "neighbours": {"Y1": "12 Ga (4 at 2.96, 4 at 3.00 and 4 at 3.01 Å) [cuboctahedron]", "Y2": "10 Ga (4 at 3.17, 2 at 3.22 and 4 at 3.40 Å) and 4 Pd at 3.25 Å", "Pd": "5 Ga (1 at 2.47, 2 at 2.48 and 2 at 2.49 Å) and 4 Y at 3.25 Å", "Ga1": "4 Y at 2.96 Å and 8 Ga (4 at 3.00 and 4 at 3.01 Å) [cuboctahedron]", "Ga2": "1 Pd at 2.47 Å, 2 Ga at 2.48 Å and 6 Y (4 at 3.17 and 2 at 3.22 Å)", "Ga3 and Ga4": "2 Pd at 2.48 to 2.49 Å (115° apart), 6 Ga at 2.96 to 3.01 Å and 4 Y (2 at 3.00 to 3.01 and 2 at 3.40 Å) [distorted cuboctahedron]"}, "lowest_mixture_of_other_formulas": [{"formula": "Y6Pd5Ga17", "space_group": "C2/m", "share_of_atoms": 0.467, "formation_energy_eV_per_atom": -0.747, "structure_is_from": "the Materials Project"}, {"formula": "YPdGa2", "space_group": "Cmcm", "share_of_atoms": 0.333, "formation_energy_eV_per_atom": -0.857, "structure_is_from": "the Materials Project"}, {"formula": "YGa2", "space_group": "P6/mmm", "share_of_atoms": 0.2, "formation_energy_eV_per_atom": -0.773, "structure_is_from": "the Materials Project"}], "energy_above_that_mixture_meV_per_atom": 48}, "notes_on_the_results": {"notes": ["No lower state came from starting with parallel or opposed spins."]}, "run_times": {"relaxation_and_ground_state": ["The learned potential PET-MAD, first guess at the structure, which DFT may not use (12 atoms): 8 s on 4 vCPUs (AMD EPYC).", "r²SCAN single point, 6 runs (12 atoms): from 15 s (243 k-points, light settings) to 22 s (270 k-points, light settings) on 4 vCPUs (Intel Xeon), summing to 2.0 min.", "r²SCAN single point, 9 runs: from 9 s (12 atoms, 243 k-points, spin-polarised, light settings) to 43 s (24 atoms, 100 k-points, spin-polarised, light settings) on 16 vCPUs (Intel Xeon), summing to 3.1 min.", "r²SCAN relaxation, 2 runs (12 atoms): 11 s (168 k-points, 5 steps) and 25 s (480 k-points, 4 steps) on 16 vCPUs (Intel Xeon).", "r²SCAN single point with band energies (12 atoms, 200 k-points, bands at 179 k-points): 46 s on 16 vCPUs (Intel Xeon).", "Together these used 81 vCPU-minutes."]}}